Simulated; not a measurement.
{"fragment": "SiHI2", "formula": "SiHI2", "covered_by": "I*, 5 in the cell, or 5.1 a nm²", "face": "CsCl-type RuSi(110)", "about": "Part of a network of reactions for the thermal atomic layer deposition of RuSi on itself. The slab was cut from the crystal at rev-vdW-DF2's lattice (a = 2.931 Å), and is 6.3 Å thick, with its lowest 50% of atoms held and Ru and Si outermost. In rev-vdW-DF2 it had the lowest surface energy of 8 endings of 5 low-index faces that aren't polar, each in its smallest cell, at chemical potentials midway between those of the film's equilibria with its two neighbouring solids. In rev-vdW-DF2's tests of this slab with Cl, CO and an adatom, a finer k-mesh than the energies' moved an energy of adsorption by up to 0.03 eV (1.5%), a wider cell (where the site was the same) by 0.02 eV (1.1%), and more held layers by 0.04 eV (2.2%), where the percentages are of those energies' mean size. The film is taken to be this form of the crystal, though it may grow in another, or be amorphous.", "method": "Plane-wave PAW DFT in our DFT code. rev-vdW-DF2 made the structures and vibrations, from starts that learned potentials proposed, and r²SCAN+rVV10, optB88-vdW and RPBE are single points on those structures. optB88-vdW is close kin to rev-vdW-DF2, so their agreement shows little. RPBE has no dispersion, so it binds large fragments too weakly, to the slab and to each other. A star marks what is adsorbed. Energies are electronic, with no zero-point energy unless they say so. PET-MAD ran with D3 dispersion. The slab is Ru32Si32, with its lowest 32 atoms held, in a cell of 0.97 nm² by 22.5 Å, with a dipole correction. Its k-mesh is 2×2 shifted for structures and 3×3 for energies, which are extrapolated from a Gaussian smearing of 0.2 eV. Each energy had a search for lower electronic states. rev-vdW-DF2's also tested for a magnet, and the other methods have spin only where it found one. In a bond or a structure the slab's atoms are marked (s) and the layer's (l), and z is from the slab's highest atom under the layer alone. Atoms count as bonded within 1.22 times the sum of their covalent radii plus 0.1 Å, and hollows of different stacking aren't told apart. Wavenumbers are with the slab held still, so by the reduced mass the stretch of a bond to one of its atoms is too low, by up to about half where that atom is much the lighter. The layer is held still too, so the stretch of a heavy atom's bond to one of its light atoms can be several times too low. The layer's copies are spectators, and whatever the equation names is added to them. Every structure has that same count, which stay whole on the slab but are arranged anew, and its energy is taken against the layer alone, as its own search arranged it, which needn't be the lowest way. What is added can squeeze the spectators into the rest of a small cell, which can cost more than on a wide face at this coverage. Only a metal atom that is added, bare or in a complex, may bond to spectators, and not if one of its ligands is their like. Any other bond to one counts as another species, and so as another step. Whether such a layer would form, or last at a process's temperature, isn't tested here.", "the_layer_alone_in_rev-vdW-DF2": {"copies_by_their_bonds": {"I to 2 Ru and 1 Si": 3, "I to 1 Ru": 1, "I to 1 Ru and 1 Si": 1}}, "known_errors": ["Against 9 binding energies of H, O and small molecules on Ru, Rh and Ir, derived from measurements, the mean absolute error was 0.33 eV (29% of the mean size) in rev-vdW-DF2, 0.49 (43%) in r²SCAN+rVV10, 0.33 (29%) in optB88-vdW and 0.29 (25%) in RPBE. In rev-vdW-DF2, all of them were too strong. RPBE's error is mostly that of NH₃ and two alkanes, which it binds too weakly or not at all. In rev-vdW-DF2, 7 differences between them of over 0.2 eV (0.61 on average) were 25% off, and 100% had the right sign. So rev-vdW-DF2 missed our pass mark (0.2 eV and 25%, with differences under 50% off and 85% right in sign). Trends between faces are barely tested. No measured case had a halogen, a precursor or a large ligand, or was on Mo or a compound.", "That check is of clean faces. Among spectators only two values were checked, water's binding among O on Ru and CO's barrier to burning among O on Rh (with 0.44 of a layer, against the measured 0.5), and the mean absolute error was 0.18 eV (20% of the mean size) in rev-vdW-DF2, 0.33 (37%) in r²SCAN+rVV10, 0.18 (21%) in optB88-vdW and 0.27 (30%) in RPBE. These are too few for a pass.", "A lower arrangement may exist. A fragment that is no step's reactant has seldom had such a start.", "Of 161 random states and tops on covered faces, a search twice as long from another seed found one lower by over 0.1 eV for 29 (18%), by 1.12 eV at most, and only a higher one for 25. It found one for 1 of the 2 that had none.", "In 14 random cases with no spin in the narrower cells, VASP's r²SCAN+rVV10 gave the saddles' heights over their two ends within 0.008 eV of this program's on average (1.0% of their mean size), and 0.04 eV at worst."], "search": "The learned potential PET-MAD relaxed 72 starts, and then 32 changes to the lowest. Some were set aside, as it bonded to a spectator (38 starts); two spectators came within bonding distance (4 starts); a spectator rose out of contact with the slab (3 starts); it broke up (1 start). Another learned potential relaxed the lowest again. DFT relaxed 5 of the proposed structures.", "reaction": "2 HI(g) + SiH4(g) → SiHI2* + 2.5 H2(g)", "its_energy_eV": {"covered": {"rev-vdW-DF2": -1.99, "r²SCAN+rVV10": -2.07, "optB88-vdW": -1.91, "RPBE": -0.22, "range": "1.85 eV, 120% of their mean size (0.16 eV without RPBE)", "signs": "agree"}, "clean": {"rev-vdW-DF2": -3.5, "r²SCAN+rVV10": -3.64, "optB88-vdW": -3.44, "RPBE": -2.15}}, "rise_from_the_clean_face_eV": {"rev-vdW-DF2": 1.51, "r²SCAN+rVV10": 1.57, "optB88-vdW": 1.53, "RPBE": 1.93, "range": "0.42 eV, 26% of their mean size (0.06 eV without RPBE)", "signs": "agree"}, "in_rev-vdW-DF2": {"bonded": "Si to 2 Ru; H to 1 Ru", "bonded_on_the_clean_face": "I to 1 Ru (×2); Si to 1 Ru", "bonds_to_the_slab_Å": {"Si2–Ru(s)": [2.42, 2.46], "H3–Ru(s)": [1.72]}, "own_bonds_Å": {"I1–Si2": 2.49, "Si2–H3": 1.71, "Si2–I4": 2.5}, "bader_charge_e": 0.11, "bader_charges_e": {"I1": -0.41, "Si2": 1.33, "H3": -0.39, "I4": -0.42}, "work_function_eV": {"the_layer_alone": 5.14, "with_it": 5.08}, "wavenumbers_cm-1": "35 48 52 69 74 122 229 324 365 380 1084 1584", "to_the_nearest_spectators_Å": ["H3–I(l) 2.84", "Si2–I(l) 3.34", "I4–I(l) 3.53"], "structure_Å": "I1 0.00 0.00 3.45; Si2 -1.42 1.33 1.90; H3 -2.49 0.05 1.56; I4 -2.81 2.46 3.64; Ru(s) -2.26 0.22 -0.13; Ru(s) -0.53 2.56 0.02; I(l) -3.97 -2.19 2.52; I(l) 0.95 3.66 2.19; I(l) -5.39 4.28 2.07"}, "run_times": ["a search for a fragment's layers with the learned potential PET-MAD (74 atoms): 927 s on 16 vCPUs (AMD EPYC).", "anneals by molecular dynamics, and relaxations with a learned potential, and not DFT (69 atoms): 64 s on one shared H100.", "relaxations with a learned potential, and not DFT, 2 runs (69 to 73 atoms): 2 s each on one shared H100.", "rev-vdW-DF2 relaxation of a slab in our DFT code, 10 runs (69 to 73 atoms): 42 to 201 s each on 16 vCPUs (AMD EPYC, Intel Xeon).", "rev-vdW-DF2 single point on a slab in our DFT code, with a search for lower electronic states, 4 runs (69 to 73 atoms): 16 to 426 s each on 16 vCPUs (AMD EPYC, Intel Xeon).", "a search for a fragment's poses with the learned potential PET-MAD (68 atoms): 401 s on 16 vCPUs (AMD EPYC).", "a search for a fragment's poses among spectators with the learned potential PET-MAD (73 atoms): 210 s on 16 vCPUs (AMD EPYC).", "r²SCAN+rVV10 single point on a slab in our DFT code, with a search for lower electronic states, 2 runs (69 to 73 atoms): 87 to 209 s each on 16 vCPUs (AMD EPYC, Intel Xeon).", "optB88-vdW single point on a slab in our DFT code, with a search for lower electronic states, 2 runs (69 to 73 atoms): 51 to 91 s each on 16 vCPUs (AMD EPYC, Intel Xeon).", "RPBE single point on a slab in our DFT code, with a search for lower electronic states, 2 runs (69 to 73 atoms): 35 to 38 s each on 16 vCPUs (AMD EPYC, Intel Xeon).", "rev-vdW-DF2 force constants of an adsorbate by finite differences in our DFT code (73 atoms): 323 s on 16 vCPUs (Intel Xeon)."]}